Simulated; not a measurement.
{"formula": "Sr6Co5O15", "space_group": "C2", "property": "infrared spectrum", "method": {"name": "r²SCAN+U (U = 2.3 eV on Co), from the harmonic vibrations at Γ and the Born charges, with those charges from Berry phases, and with the electronic permittivity in HSE06", "program": "dft", "known_error": "In our tests of r²SCAN on 200 measured infrared and Raman lines of 41 crystals, half of the frequencies were within 1.6% and nine in ten within 7%, soft ones worst, but no intensity was compared with a measurement; none of those tests was on a magnet."}, "notes": ["In our tests HSE06's electronic permittivity was 5% below the measured one in MnO, and 7 to 25% below PBEsol+U's in four oxides.", "By symmetry, the optical modes are 36A + 39B, seen in both Raman and infrared spectra.", "Only a few kinds of bond are examined in naming a mode's motion, so it may also stretch others.", "The lines are at their harmonic, transverse frequencies. Stability away from Γ wasn't calculated. Intensities are areas, averaged over directions and for a mole of the formula as it's written. A relative one has the largest as 100. Brackets give the direction of the field that is absorbed. Only the main shares of the kinetic energy are given.", "The remaining notes are on the crystal's structure and ground state.", "In our tests on oxides, the gap in r²SCAN with a U missed measured ones by 0.5 eV on average, and was about as often too wide as too narrow.", "r²SCAN+U can choose the wrong magnetic order, or give one to a crystal that really has none.", "With a U, an order of the d orbitals can distort a crystal far more than it really does."], "caution": "Some of these results are doubtful; see the notes after them.", "values": {"infrared_active_lines": 75, "strongest_line_cm-1": 459, "its_intensity_km_per_mol": 2260, "total_intensity_km_per_mol": 15467, "highest_polar_longitudinal_frequency_cm-1": 671, "lines": [{"frequency_cm-1": 37, "symmetry": "B (⊥ b)", "relative_intensity": 11, "raman_active": true, "kinetic_energy": "Sr 45%, O 44%"}, {"frequency_cm-1": 87, "symmetry": "B (⊥ b)", "relative_intensity": 2, "raman_active": true, "kinetic_energy": "Sr 88%"}, {"frequency_cm-1": 96, "symmetry": "A (∥ b)", "relative_intensity": 2, "raman_active": true, "kinetic_energy": "Sr 84%"}, {"frequency_cm-1": 101, "symmetry": "B (⊥ b)", "relative_intensity": 1, "raman_active": true, "kinetic_energy": "Sr 95%"}, {"frequency_cm-1": 103, "symmetry": "A (∥ b)", "relative_intensity": 0, "raman_active": true, "kinetic_energy": "Sr 96%"}, {"frequency_cm-1": 109, "symmetry": "B (⊥ b)", "relative_intensity": 6, "raman_active": true, "kinetic_energy": "Sr 88%"}, {"frequency_cm-1": 122, "symmetry": "B (⊥ b)", "relative_intensity": 0, "raman_active": true, "kinetic_energy": "Sr 55%, Co 27%, O 17%"}, {"frequency_cm-1": 126, "symmetry": "A (∥ b)", "relative_intensity": 0, "raman_active": true, "kinetic_energy": "Sr 89%"}, {"frequency_cm-1": 127, "symmetry": "A (∥ b)", "relative_intensity": 0, "raman_active": true, "kinetic_energy": "Sr 76%"}, {"frequency_cm-1": 137, "symmetry": "B (⊥ b)", "relative_intensity": 0, "raman_active": true, "kinetic_energy": "Sr 63%, Co 27%"}, {"frequency_cm-1": 142, "symmetry": "A (∥ b)", "relative_intensity": 0, "raman_active": true, "kinetic_energy": "Sr 79%"}, {"frequency_cm-1": 144, "symmetry": "B (⊥ b)", "relative_intensity": 0, "raman_active": true, "kinetic_energy": "Sr 95%"}, {"frequency_cm-1": 159, "symmetry": "B (⊥ b)", "relative_intensity": 3, "raman_active": true, "kinetic_energy": "Sr 38%, Co 37%, O 25%"}, {"frequency_cm-1": 163, "symmetry": "B (⊥ b)", "relative_intensity": 1, "raman_active": true, "kinetic_energy": "Sr 77%"}, {"frequency_cm-1": 169, "symmetry": "A (∥ b)", "relative_intensity": 0, "raman_active": true, "kinetic_energy": "Sr 92%"}, {"frequency_cm-1": 171, "symmetry": "A (∥ b)", "relative_intensity": 0, "raman_active": true, "kinetic_energy": "Sr 47%, Co 29%, O 24%"}, {"frequency_cm-1": 172, "symmetry": "B (⊥ b)", "relative_intensity": 1, "raman_active": true, "kinetic_energy": "Sr 60%, O 20%, Co 20%"}, {"frequency_cm-1": 185, "symmetry": "A (∥ b)", "relative_intensity": 14, "raman_active": true, "kinetic_energy": "Sr 62%, O 21%, Co 18%"}, {"frequency_cm-1": 185, "symmetry": "B (⊥ b)", "relative_intensity": 6, "raman_active": true, "kinetic_energy": "Sr 86%"}, {"frequency_cm-1": 186, "symmetry": "A (∥ b)", "relative_intensity": 4, "raman_active": true, "kinetic_energy": "O 71%, Sr 20%"}, {"frequency_cm-1": 190, "symmetry": "A (∥ b)", "relative_intensity": 12, "raman_active": true, "kinetic_energy": "Sr 54%, O 26%, Co 20%"}, {"frequency_cm-1": 193, "symmetry": "B (⊥ b)", "relative_intensity": 42, "raman_active": true, "kinetic_energy": "Sr 41%, Co 29%, O 29%"}, {"frequency_cm-1": 203, "symmetry": "A (∥ b)", "relative_intensity": 17, "raman_active": true, "kinetic_energy": "Co 40%, Sr 33%, O 27%"}, {"frequency_cm-1": 207, "symmetry": "B (⊥ b)", "relative_intensity": 3, "raman_active": true, "kinetic_energy": "O 63%, Sr 28%"}, {"frequency_cm-1": 226, "symmetry": "B (⊥ b)", "relative_intensity": 0, "raman_active": true, "kinetic_energy": "O 74%, Co 19%"}, {"frequency_cm-1": 237, "symmetry": "B (⊥ b)", "relative_intensity": 0, "raman_active": true, "kinetic_energy": "O 55%, Co 37%"}, {"frequency_cm-1": 241, "symmetry": "B (⊥ b)", "relative_intensity": 0, "raman_active": true, "kinetic_energy": "O 52%, Co 42%"}, {"frequency_cm-1": 246, "symmetry": "A (∥ b)", "relative_intensity": 0, "raman_active": true, "kinetic_energy": "Co 50%, O 45%"}, {"frequency_cm-1": 252, "symmetry": "A (∥ b)", "relative_intensity": 0, "raman_active": true, "kinetic_energy": "Co 63%, O 33%"}, {"frequency_cm-1": 281, "symmetry": "A (∥ b)", "relative_intensity": 0, "raman_active": true, "kinetic_energy": "O 56%, Co 42%"}, {"frequency_cm-1": 283, "symmetry": "A (∥ b)", "relative_intensity": 0, "raman_active": true, "kinetic_energy": "O 93%"}, {"frequency_cm-1": 284, "symmetry": "B (⊥ b)", "relative_intensity": 0, "raman_active": true, "kinetic_energy": "O 49%, Co 44%"}, {"frequency_cm-1": 308, "symmetry": "B (⊥ b)", "relative_intensity": 3, "raman_active": true, "kinetic_energy": "O 66%, Co 30%"}, {"frequency_cm-1": 346, "symmetry": "B (⊥ b)", "relative_intensity": 3, "raman_active": true, "kinetic_energy": "O 80%, Co 18%"}, {"frequency_cm-1": 352, "symmetry": "A (∥ b)", "relative_intensity": 0, "raman_active": true, "kinetic_energy": "O 86%"}, {"frequency_cm-1": 353, "symmetry": "B (⊥ b)", "relative_intensity": 0, "raman_active": true, "kinetic_energy": "O 73%, Co 25%"}, {"frequency_cm-1": 371, "symmetry": "A (∥ b)", "relative_intensity": 0, "raman_active": true, "kinetic_energy": "O 89%", "motion": "stretches Co–O"}, {"frequency_cm-1": 374, "symmetry": "B (⊥ b)", "relative_intensity": 1, "raman_active": true, "kinetic_energy": "O 90%"}, {"frequency_cm-1": 383, "symmetry": "A (∥ b)", "relative_intensity": 0, "raman_active": true, "kinetic_energy": "O 70%, Co 30%"}, {"frequency_cm-1": 390, "symmetry": "B (⊥ b)", "relative_intensity": 5, "raman_active": true, "kinetic_energy": "O 78%, Co 21%"}, {"frequency_cm-1": 399, "symmetry": "A (∥ b)", "relative_intensity": 0, "raman_active": true, "kinetic_energy": "O 83%, Co 17%"}, {"frequency_cm-1": 414, "symmetry": "B (⊥ b)", "relative_intensity": 18, "raman_active": true, "kinetic_energy": "O 90%"}, {"frequency_cm-1": 419, "symmetry": "A (∥ b)", "relative_intensity": 0, "raman_active": true, "kinetic_energy": "O 84%"}, {"frequency_cm-1": 433, "symmetry": "B (⊥ b)", "relative_intensity": 8, "raman_active": true, "kinetic_energy": "O 85%"}, {"frequency_cm-1": 437, "symmetry": "B (⊥ b)", "relative_intensity": 31, "raman_active": true, "kinetic_energy": "O 65%, Co 35%"}, {"frequency_cm-1": 438, "symmetry": "A (∥ b)", "relative_intensity": 0, "raman_active": true, "kinetic_energy": "O 86%"}, {"frequency_cm-1": 447, "symmetry": "A (∥ b)", "relative_intensity": 1, "raman_active": true, "kinetic_energy": "O 53%, Co 47%"}, {"frequency_cm-1": 447, "symmetry": "B (⊥ b)", "relative_intensity": 0, "raman_active": true, "kinetic_energy": "O 78%, Co 22%"}, {"frequency_cm-1": 449, "symmetry": "B (⊥ b)", "relative_intensity": 0, "raman_active": true, "kinetic_energy": "O 91%"}, {"frequency_cm-1": 451, "symmetry": "A (∥ b)", "relative_intensity": 2, "raman_active": true, "kinetic_energy": "O 81%, Co 19%", "motion": "stretches Co–O"}, {"frequency_cm-1": 459, "symmetry": "B (⊥ b)", "relative_intensity": 100, "raman_active": true, "kinetic_energy": "O 78%, Co 22%", "motion": "stretches Co–O"}, {"frequency_cm-1": 461, "symmetry": "A (∥ b)", "relative_intensity": 3, "raman_active": true, "kinetic_energy": "O 80%, Co 20%", "motion": "stretches Co–O"}, {"frequency_cm-1": 471, "symmetry": "A (∥ b)", "relative_intensity": 0, "raman_active": true, "kinetic_energy": "O 94%", "motion": "stretches Co–O"}, {"frequency_cm-1": 475, "symmetry": "B (⊥ b)", "relative_intensity": 89, "raman_active": true, "kinetic_energy": "O 80%, Co 20%", "motion": "stretches Co–O"}, {"frequency_cm-1": 480, "symmetry": "A (∥ b)", "relative_intensity": 1, "raman_active": true, "kinetic_energy": "O 97%", "motion": "stretches Co–O"}, {"frequency_cm-1": 484, "symmetry": "B (⊥ b)", "relative_intensity": 45, "raman_active": true, "kinetic_energy": "O 88%", "motion": "stretches Co–O"}, {"frequency_cm-1": 516, "symmetry": "B (⊥ b)", "relative_intensity": 1, "raman_active": true, "kinetic_energy": "O 97%", "motion": "stretches Co–O"}, {"frequency_cm-1": 524, "symmetry": "A (∥ b)", "relative_intensity": 4, "raman_active": true, "kinetic_energy": "O 95%", "motion": "stretches Co–O"}, {"frequency_cm-1": 534, "symmetry": "A (∥ b)", "relative_intensity": 0, "raman_active": true, "kinetic_energy": "O 81%, Co 19%", "motion": "stretches Co–O"}, {"frequency_cm-1": 536, "symmetry": "A (∥ b)", "relative_intensity": 27, "raman_active": true, "kinetic_energy": "O 78%, Co 21%", "motion": "stretches Co–O"}, {"frequency_cm-1": 540, "symmetry": "B (⊥ b)", "relative_intensity": 5, "raman_active": true, "kinetic_energy": "O 72%, Co 27%", "motion": "stretches Co–O"}, {"frequency_cm-1": 545, "symmetry": "B (⊥ b)", "relative_intensity": 82, "raman_active": true, "kinetic_energy": "O 66%, Co 34%", "motion": "stretches Co–O"}, {"frequency_cm-1": 549, "symmetry": "A (∥ b)", "relative_intensity": 44, "raman_active": true, "kinetic_energy": "O 71%, Co 29%", "motion": "stretches Co–O"}, {"frequency_cm-1": 552, "symmetry": "B (⊥ b)", "relative_intensity": 5, "raman_active": true, "kinetic_energy": "O 88%", "motion": "stretches Co–O"}, {"frequency_cm-1": 555, "symmetry": "A (∥ b)", "relative_intensity": 22, "raman_active": true, "kinetic_energy": "O 87%", "motion": "stretches Co–O"}, {"frequency_cm-1": 560, "symmetry": "B (⊥ b)", "relative_intensity": 0, "raman_active": true, "kinetic_energy": "O 73%, Co 27%", "motion": "stretches Co–O"}, {"frequency_cm-1": 566, "symmetry": "A (∥ b)", "relative_intensity": 0, "raman_active": true, "kinetic_energy": "O 79%, Co 21%", "motion": "stretches Co–O"}, {"frequency_cm-1": 568, "symmetry": "B (⊥ b)", "relative_intensity": 1, "raman_active": true, "kinetic_energy": "O 69%, Co 31%", "motion": "stretches Co–O"}, {"frequency_cm-1": 580, "symmetry": "B (⊥ b)", "relative_intensity": 2, "raman_active": true, "kinetic_energy": "O 92%", "motion": "stretches Co–O"}, {"frequency_cm-1": 580, "symmetry": "A (∥ b)", "relative_intensity": 0, "raman_active": true, "kinetic_energy": "O 71%, Co 29%", "motion": "stretches Co–O"}, {"frequency_cm-1": 594, "symmetry": "A (∥ b)", "relative_intensity": 11, "raman_active": true, "kinetic_energy": "O 87%", "motion": "stretches Co–O"}, {"frequency_cm-1": 609, "symmetry": "A (∥ b)", "relative_intensity": 1, "raman_active": true, "kinetic_energy": "O 89%", "motion": "stretches Co–O"}, {"frequency_cm-1": 611, "symmetry": "B (⊥ b)", "relative_intensity": 22, "raman_active": true, "kinetic_energy": "O 82%, Co 18%", "motion": "stretches Co–O"}, {"frequency_cm-1": 644, "symmetry": "B (⊥ b)", "relative_intensity": 9, "raman_active": true, "kinetic_energy": "O 91%", "motion": "stretches Co–O"}, {"frequency_cm-1": 671, "symmetry": "A (∥ b)", "relative_intensity": 0, "raman_active": true, "kinetic_energy": "O 96%", "motion": "stretches Co–O"}]}, "structure": {"cell": {"a": 9.965, "b": 9.523, "c": 6.892, "beta": 93.07}, "sites": [["Sr", "2a", 0, 0, 0], ["Sr", "2b", 0, 0.8281, 0.5], ["Sr", "4c", 0.1531, 0.2977, 0.8125], ["Sr", "4c", 0.1815, 0.4617, 0.3575], ["Co", "2a", 0, 0.6371, 0], ["Co", "4c", 0.0984, 0.1423, 0.4008], ["Co", "4c", 0.2036, 0.6414, 0.7998], ["O", "2b", 0, 0.2971, 0.5], ["O", "4c", 0.0408, 0.5372, 0.78], ["O", "4c", 0.077, 0.064, 0.6544], ["O", "4c", 0.0819, 0.7832, 0.8515], ["O", "4c", 0.1231, 0.2301, 0.1557], ["O", "4c", 0.1891, 0.6048, 0.059], ["O", "4c", 0.193, 0.99, 0.2865], ["O", "4c", 0.2218, 0.7085, 0.5404]], "relaxed_in": "r²SCAN+U (U = 2.3 eV on Co)", "starting_structure": "a calculated one from the Materials Project"}, "ground_state": {"method": "r²SCAN+U", "program": "dft", "energy_above_hull_meV_per_atom": 0, "magnetic_order": "ferrimagnetic", "kind_of_order_is_decided_in_this_method": false}, "notes_on_the_results": {"notes": ["The second strongest line, at 475 cm⁻¹, is 89% as strong as the strongest, so a small error could make them change places.", "The Born charges, as means over directions and each element's atoms, are 2.73 for Sr, 2.59 for Co and −1.96 for O. A line's dipole needn't follow from the mean Born charges, since their principal values run from 1.32 to 5.39 for Co and from −2.75 to −0.80 for O.", "The remaining notes are on the crystal's structure and ground state.", "The crystal's relaxation began in space group R32 with 26 atoms in the primitive cell, and didn't keep that symmetry.", "The magnetic order is undecided, since the lowest states are too close to rank with confidence."]}, "run_times": {"this_property": ["r²SCAN+U finite-difference Γ-point phonons with their ground state, 2 runs (26 atoms, spin-polarised): 3.5 h (96 k-points) and 8.6 h (288 k-points) on 16 vCPUs (AMD EPYC).", "r²SCAN+U single point with Berry-phase polarisation, 79 runs (26 atoms, 6×6×6 k-mesh, spin-polarised): 7.5 to 36 min each on 16 vCPUs, summing to 15 h.", "HSE06 single point (26 atoms, 32 k-points, spin-polarised): 30 min on 16 vCPUs (AMD EPYC).", "HSE06 DFPT permittivity and Born charges with their ground state (26 atoms, 32 k-points, spin-polarised): 3.2 h on 32 vCPUs (AMD EPYC).", "Together these used 547 vCPU-hours."]}}